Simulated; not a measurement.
{"formula": "Zr5Fe2", "space_group": "C2/c", "property": "magnetic ordering temperature, exchange couplings and magnons", "method": {"name": "r²SCAN linear response, with a classical Monte Carlo", "program": "The DFT code and UppASD 6.0.2"}, "notes": ["The spins are turned slightly, with all the electrons free to relax, and the energy is mapped on E = −Σ J e·e over pairs of unit vectors, so a positive J favours parallel spins.", "The response is on a k-mesh of 384 points, with 152 empty bands and a smearing of 0.1 eV.", "The model leaves out anisotropy, which can hold a collinear order against a small gain.", "The Curie–Weiss temperature is much rougher than an ordering temperature, and can have the wrong sign where couplings compete.", "A coupling's neighbours are the number of such pairs that an atom of its first site has, on average.", "The remaining notes are on the crystal's structure and ground state.", "r²SCAN puts the magnetic metals Cr, Fe and Co too low in energy beside many of their compounds, so one that has been made can seem unstable, most of all where that element is among its competing phases."], "caution": "Some of these results are doubtful; see the notes after them.", "structure": {"cell": {"a": 14.936, "b": 5.905, "c": 6.321, "beta": 95.29}, "sites": [["Zr", "4e", 0, 0.0713, 0.25], ["Zr", "8f", 0.0931, 0.3854, 0.9162], ["Zr", "8f", 0.2193, 0.0674, 0.316], ["Fe", "8f", 0.1117, 0.2099, 0.5691]], "relaxed_in": "r²SCAN", "starting_structure": "a calculated one from the Alexandria database"}, "values": {"neel_temperature_K": null, "mean_field_temperature_K": null, "curie_weiss_temperature_K": -37, "model_keeps_the_order": false, "magnon_bandwidth_meV": null, "mean_spins_within_spheres_μB": {"Fe": 0.93}, "chief_couplings": [{"pair": "Fe–Fe", "distance_Å": 4.02, "neighbours": 2, "spins": "parallel", "J_meV": -3.2}, {"pair": "Fe–Fe", "distance_Å": 4.18, "neighbours": 1, "spins": "opposed", "J_meV": -0.87}, {"pair": "Fe–Fe", "distance_Å": 4.21, "neighbours": 1, "spins": "opposed", "J_meV": -1.48}, {"pair": "Fe–Fe", "distance_Å": 4.33, "neighbours": 1, "spins": "opposed", "J_meV": -5.0}, {"pair": "Fe–Fe", "distance_Å": 4.66, "neighbours": 2, "spins": "parallel", "J_meV": 4.51}, {"pair": "Fe–Fe", "distance_Å": 4.81, "neighbours": 1, "spins": "opposed", "J_meV": -2.39}, {"pair": "Fe–Fe", "distance_Å": 6.32, "neighbours": 2, "spins": "parallel", "J_meV": -1.49}, {"pair": "Fe–Fe", "distance_Å": 6.72, "neighbours": 2, "spins": "opposed", "J_meV": -1.87}]}, "ground_state": {"method": "r²SCAN", "program": "dft", "energy_above_hull_meV_per_atom": 136, "magnetic_order": "antiferromagnetic"}, "notes_on_the_results": {"notes": ["In this calculation it is a metal.", "All of one atom's couplings add up to: Fe +14.2 meV. In such a sum each counts as positive where it favours this order. The model fades them out between 7 and 14 Å, and each sum is of the faded ones, though the chief couplings are given whole. In the model, parallel spins lie 12 meV per spin above this order, with the structure held.", "Cooled in UppASD, the model ends in a spiral or canted state, 2.1 meV per spin below this order. That gain is 22.5% of the cooled state's energy. In that state the Fe–Fe pairs at 4.66 Å that are parallel in this order have a mean cosine of +0.50, and the Fe–Fe pairs at 6.32 Å that are parallel in this order have a mean cosine of −0.50.", "In a classical Monte Carlo (UppASD) the cooled state orders at 38 K, against 71 K in mean field. Since that state isn't the collinear order that was calculated, neither of its temperatures is given as a value. Couplings from small turns may not hold so far from the calculated order, so they suggest only that turning some spins would lower it. Moments this small change their size as they turn, which the model leaves out, so the temperatures may be wrong by a factor of two or more.", "The remaining notes are on the crystal's structure and ground state.", "DFT often gives a metal weak moments that the real one lacks, so this one's may not be real."]}, "run_times": {"this_property": ["r²SCAN single point (14 atoms, 60 k-points, spin-polarised, light settings): 59 s on 4 vCPUs (Intel Xeon).", "r²SCAN single point with exchange couplings (14 atoms, 384 k-points, spin-polarised): 69 min on 16 vCPUs (AMD EPYC).", "UppASD, classical Heisenberg Monte Carlo temperature scan with the model's ground state (4 spins and 336 couplings per cell, supercells of some thousands of spins): 49 s on 16 vCPUs (AMD EPYC).", "Together these used 19 vCPU-hours."]}}